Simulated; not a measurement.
{"formula": "La2ZnPtO6", "space_group": "P2_1/c", "property": "Seebeck coefficient against doping and temperature", "of": {"carriers": "holes"}, "method": {"name": "Boltzmann equation at a constant relaxation time, on r²SCAN's bands with spin–orbit coupling", "program": "The DFT code and BoltzTraP2 26.3.1"}, "notes": ["BoltzTraP2 interpolated the bands from 137 k-points that symmetry leaves distinct, and misses further points near the edges by about 1 meV.", "Each mass is that of one parabolic band with as many holes and the same conductivity or Seebeck coefficient.", "The values without an axis are for grains of all orientations side by side. In so low a symmetry the axes are the conductivity's principal ones, which are found anew at each doping and temperature.", "While one sign of carrier conducts, the coefficient depends on how the relaxation time changes with energy, and not on its length. The second set of values has scattering in proportion to the density of states, which in doped crystals missed measurements by more, nearly always falling short, and sometimes had the wrong sign.", "The highest power factor is sought among the dopings of 10¹⁷ to 10²¹ per cm³ that give the coefficient the carriers' own sign, and leave the Fermi level within 0.5 eV of the gap.", "Doping only moves the Fermi level in the static crystal's bands, which is crude at 10²¹ per cm³. Phonon drag and polarons are left out, and whether the crystal can be so doped or so heated isn't calculated.", "The remaining notes are on the crystal's structure and ground state.", "The gap of an oxide of Zn, Cd, In or tetravalent Sn in r²SCAN is often half the real one."], "caution": "Some of these results are doubtful; see the notes after them.", "values": {"net_doping_per_cm3": [1e+18, 1e+19, 1e+20, 1e+21], "seebeck_coefficient_microvolt_per_K": {"300 K": [593, 396, 207, 69], "600 K": [694, 496, 300, 121], "900 K": [745, 547, 349, 157]}, "seebeck_coefficient_with_scattering_by_density_of_states_microvolt_per_K": {"300 K": [529, 332, 146, -9], "600 K": [626, 428, 232, 48], "900 K": [686, 487, 290, 96]}, "seebeck_coefficient_by_axis_microvolt_per_K": {"best conducting": {"300 K": [593, 396, 207, 67], "600 K": [692, 494, 298, 119], "900 K": [743, 545, 348, 155]}, "second": {"300 K": [596, 398, 210, 73], "600 K": [697, 499, 303, 124], "900 K": [748, 549, 352, 159]}, "third": {"300 K": [591, 394, 205, 66], "600 K": [692, 494, 298, 119], "900 K": [744, 546, 349, 157]}}, "conductivity_over_relaxation_time_1e18_per_ohm_m_s": {"300 K": [0.011, 0.11, 1.1, 7.1], "600 K": [0.0067, 0.067, 0.64, 4.6], "900 K": [0.0039, 0.039, 0.38, 3.0]}, "conductivity_over_relaxation_time_by_axis_1e18_per_ohm_m_s": {"best conducting": {"300 K": [0.012, 0.12, 1.2, 7.7], "600 K": [0.0073, 0.073, 0.7, 5.0], "900 K": [0.0042, 0.042, 0.41, 3.3]}, "second": {"300 K": [0.012, 0.11, 1.1, 7.6], "600 K": [0.007, 0.07, 0.67, 4.9], "900 K": [0.0042, 0.041, 0.4, 3.3]}, "third": {"300 K": [0.01, 0.099, 0.94, 6.1], "600 K": [0.0058, 0.058, 0.56, 3.9], "900 K": [0.0034, 0.034, 0.33, 2.6]}}, "fermi_level_below_the_valence_band_top_eV": {"300 K": [-0.12, -0.05, 0.01, 0.12], "600 K": [-0.3, -0.19, -0.06, 0.08], "900 K": [-0.53, -0.35, -0.17, 0.02]}, "conductivity_mass_in_electron_masses": {"300 K": [2.5, 2.5, 2.6, 3.9], "600 K": [4.2, 4.2, 4.4, 6.1], "900 K": [7.2, 7.2, 7.4, 9.3]}, "seebeck_mass_in_electron_masses": {"300 K": [2.2, 2.2, 2.2, 2.4], "600 K": [2.4, 2.4, 2.4, 2.3], "900 K": [2.3, 2.3, 2.3, 2.2]}, "highest_power_factor_over_relaxation_time_1e10_W_per_m_K2_s": {"300 K": 5.1, "600 K": 8.1, "900 K": 7.9}, "doping_at_that_power_factor_per_cm3": {"300 K": 2e+20, "600 K": 4e+20, "900 K": 6e+20}, "seebeck_coefficient_at_that_power_factor_microvolt_per_K": {"300 K": 147, "600 K": 183, "900 K": 194}, "gap_of_these_bands_eV": 2.0}, "structure": {"cell": {"a": 5.591, "b": 5.7, "c": 9.703, "beta": 125.19}, "sites": [["La", "4e", 0.2607, 0.0494, 0.7495], ["Zn", "2a", 0, 0, 0], ["Pt", "2d", 0.5, 0, 0.5], ["O", "4e", 0.1648, 0.0213, 0.2525], ["O", "4e", 0.2553, 0.7037, 0.0464], ["O", "4e", 0.3462, 0.2106, 0.0475]], "relaxed_in": "r²SCAN", "starting_structure": "a calculated one from the Open Quantum Materials Database"}, "ground_state": {"method": "r²SCAN", "program": "dft", "energy_above_hull_meV_per_atom": 0, "magnetic_order": "none"}, "notes_on_the_results": {"notes": ["The bands have a gap of 2.00 eV, against a gap of 2.10 eV without spin–orbit coupling. r²SCAN puts empty f bands too low and filled ones too high, so these results would be unreliable if the narrow f bands of La lay near a band edge, which this calculation doesn't tell.", "Within 0.3 eV of their top, the valence bands have maxima at the zone-boundary point k = (0.5, 0.5, −0.5) (one valley), at Γ (one valley, 0.14 eV lower), at the zone-boundary point k = (0.5, 0.5, −0.5) (one valley, 0.22 eV lower) and at the zone-boundary point k = (0, 0, 0.5) (one valley, 0.28 eV lower). Here k is in the reciprocal axes of the conventional cell. Valleys with a barrier of under 15 meV between them count as one."], "on_the_method": {"known_error": "In our only tests with gaps over 1 eV in r²SCAN, on three oxides and TiCoSb, whose gaps reach 2.2 eV, it fell short of all 14 measured coefficients, typically by a third."}}, "run_times": {"this_property": ["r²SCAN+SOC single point with band energies, 2 runs (20 atoms, 36 k-points): 40 s (bands at 48 k-points) and 70 s (bands at 121 k-points) on 16 vCPUs (AMD EPYC).", "BoltzTraP2, band interpolation and Boltzmann transport (20 atoms, 10 bands, 137 irreducible k-points): 6 s on 4 vCPUs (AMD EPYC).", "BoltzTraP2, band interpolation and search for valleys (20 atoms, 10 bands, 137 irreducible k-points): 2 s on 4 vCPUs (AMD EPYC).", "Together these used 30 vCPU-minutes."]}}